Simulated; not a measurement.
{"formula": "Sc12MoC7", "space_group": "R-3", "property": "optical response and colour of a metal", "method": {"name": "r²SCAN", "program": "dft", "known_error": "In our tests on 21 metals, its reflectance near 633 nm missed the measured one by 4 percentage points in the median, but by 19 to 28 in copper, TiN and AuAl₂, and in an earlier test by 38 in VN."}, "notes": ["The spectrum is that of independent particles, without local fields or spin–orbit coupling. The free electrons' damping isn't calculated, but taken as 0.1 eV. The transitions between bands are smeared by 0.1 eV, and their lifetimes, which would smooth peaks and dips, are left out.", "A reflectance is a flat surface's at normal incidence, and the colour is that of its mirror reflection in daylight. They and ε are means over polarisations. The film is free-standing and has that mean ε, and the sunlight is AM1.5G. The sphere is far smaller than the wavelength, and a value for a range is a mean over photon energy. The dip is the lowest clear local minimum from 390 to 750 nm, and its place is only rough.", "The lowest plasmon is taken as the first energy at which ε₁ rises through zero with an ε₂ under 2, or under 5 if that zero is sharp. The strongest peak of energy loss can lie far higher. Over 8 eV ε₁ often grazes zero, so the plasmon can be many eV wide, and another zero could have counted. Its energy hasn't been tested against measurement."], "values": {"unscreened_plasma_energy_of_free_electrons_eV": 1.7, "least_unscreened_plasma_energy_over_polarisations_eV": 1.64, "polarisation_of_plasmon_and_onset": "none, as they are those of the mean ε", "lowest_plasmon_eV": 13.41, "interband_onset_eV": null, "reflectance_percent": {"450 nm": 34, "550 nm": 42, "633 nm": 42, "650 nm": 44}, "permittivity_at_633_nm": {"ε1": 2.1, "ε2": 12}, "dip_in_reflectance": {"wavelength_nm": 410, "reflectance_percent": 30}, "interband_ε2": {"0.5 eV": 40, "0.75 eV": 26, "1 eV": 18, "1.25 eV": 15, "1.5 eV": 18, "2 eV": 12, "3 eV": 7.0, "5 eV": 8.0}, "colour_CIELAB": {"L*": 70, "a*": -1, "b*": 8, "C*": 8}, "sunlight_absorbed_by_an_opaque_piece_percent": 55, "daylight_through_a_10_nm_film_percent": 38, "width_of_hyperbolic_range_eV": 0.0, "absorption_of_a_small_sphere_in_water_um2_per_um3": {"400 to 700 nm": 20, "700 to 1350 nm": 7.0}, "mean_interband_ε2_from_800_to_2500_nm": 21}, "structure": {"cell": {"a": 11.832, "c": 8.038}, "sites": [["Sc", "18f", 0.0301, 0.4428, 0.6571], ["Sc", "18f", 0.0485, 0.8809, 0.3249], ["Mo", "3a", 0, 0, 0], ["C", "3b", 0, 0, 0.5], ["C", "18f", 0.0491, 0.8714, 0.8385]], "relaxed_in": "r²SCAN", "starting_structure": "a calculated one from the Alexandria database"}, "ground_state": {"method": "r²SCAN", "program": "dft", "energy_above_hull_meV_per_atom": 38, "magnetic_order": "none"}, "notes_on_the_results": {"notes": ["The free electrons' plasma energy is 1.70 eV (1.7 across c and 1.6 along c). The mean ε₁ first rises through zero at 0.68 eV, but with an ε₂ of 30 that is too damped to count as a plasmon. The lowest zero that is sharp, or has little loss, is the plasmon at 13.41 eV.", "Up to 8 eV, the mean ε₂ of the transitions between bands has a local peak of 8.8 at 4.2 eV. It is already over 1 at 0.3 eV, the lowest energy that is looked at, so no onset is given. A clear window, in which it stays under 1 just above the plasmon, is looked for only where the plasmon lies under 5 eV.", "The absorption of a small sphere of it in water has no strong, clear peak between 0.5 and 5 eV, but rises to 54 μm² per μm³ by 5 eV. The sphere's plasmon needs ε₁ near −3.5 and a small ε₂.", "From 0.3 eV, the lowest energy that is looked at, to 0.89 eV, ε₁ is negative for one polarisation and positive for another, and that is the widest of several such stretches. But to count as hyperbolic it has to be larger in size than ε₂ in both, and no such range is 0.05 eV wide. Within that stretch it comes nearest at 0.61 eV, where ε is −4.2 + 33i across c and 4.0 + 33i along c."]}, "run_times": {"this_property": ["r²SCAN single point with independent-particle optics (20 atoms, 6×6×6 k-mesh, 251 bands, k·p interpolation between the k-points): 71 s on 16 vCPUs (AMD EPYC)."]}}